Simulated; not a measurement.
{"formula": "Ac4CuO7", "space_group": "C2/m", "property": "refractive index and optical absorption", "method": {"name": "r²SCAN by independent particles, moved to HSE06's gap, without excitons, local fields, phonons or spin–orbit coupling", "program": "dft", "known_error": "We have no test on magnets, and in our tests on 54 other crystals with direct gaps over 1.2 eV, it missed the refractive index measured below the gap by 3% on average."}, "notes": ["The onsets share the error of HSE06's gap. In our tests on nine magnetic oxides of copper, HSE06's gap was always wider than the measured one, by 1.4 eV on average.", "The remaining notes are on the crystal's structure and ground state.", "r²SCAN can choose the wrong magnetic order, or give one to a crystal that really has none."], "caution": "Some of these results are doubtful; see the notes after them.", "structure": {"cell": {"a": 13.856, "b": 4.175, "c": 9.493, "beta": 132.86}, "sites": [["Cu", "2a", 0, 0, 0], ["Ac", "4i", 0.2577, 0, 0.8513], ["Ac", "4i", 0.418, 0, 0.6209], ["O", "2b", 0, 0.5, 0], ["O", "4i", 0.0795, 0, 0.8974], ["O", "4i", 0.2055, 0, 0.5572], ["O", "4i", 0.3665, 0, 0.2968]], "relaxed_in": "r²SCAN", "starting_structure": "a calculated one from the Alexandria database"}, "values": {"refractive_index_at_long_wavelengths": 2.1, "electronic_permittivity": 4.45, "refractive_index_at_589_nm": 2.22, "refractive_index_at_589_nm_by_polarisation": {"at 66° from c": 1.97, "at 23° from a": 2.05, "along b": 2.63}, "birefringence_at_long_wavelengths": 0.412, "birefringence_at_589_nm": 0.661, "abbe_number": 8.8, "onset_of_direct_absorption_at_1_per_μm_eV": 3.15, "onset_above_band_gap_eV": 0.11, "onset_of_direct_absorption_at_10_per_μm_eV": 3.15, "direct_absorption_at_589_nm_per_μm": 0, "efficiency_of_an_ideal_solar_cell_0.5_μm_thick_by_direct_absorption_percent": 3.0}, "ground_state": {"method": "r²SCAN", "program": "dft", "energy_above_hull_meV_per_atom": 0, "magnetic_order": "antiferromagnetic"}, "notes_on_the_results": {"notes": ["Every transition is moved up by 2.08 eV, which makes the least direct gap 3.15 eV, as in HSE06. The band gap in HSE06 is 3.04 eV, and without phonons nothing is absorbed between the two.", "The transition across r²SCAN's least direct gap is allowed: its Kane energy 2|p|²/m is 1.25 eV, as a mean over polarisations.", "Some polarisation reaches 1 per μm at 3.15 eV, and at 4.54 eV all of them do, a spread of 1.38 eV. The first polarisation lies along b and the last at 61° from c, 90° apart.", "Up to 10 eV, the mean ε₂, smoothed by 0.1 eV, has peaks of 8.0 at 3.2 eV, 0.98 at 4.8 eV and 1.6 at 6.3 eV.", "The mean indices, the absorption, its onsets and the efficiency are from n and k averaged over the three principal polarisations, whose permittivities are the eigenvalues of the complex tensor. The electronic permittivity is the mean of those eigenvalues in the static limit, and so needn't be the mean index squared.", "Sunlight (AM1.5G) offers 1.6 mA/cm² above the band gap of 3.04 eV, of which a film 500 nm thick on a mirror, with no reflection at its front, absorbs 1.2 by direct transitions. With only the radiative loss of a perfect absorber with that gap, a film's efficiency would be 3.0%. That is as uncertain as the absorption near the edge.", "The shift exceeds the gap that it corrects, so the strength of the absorption near the edge is uncertain. Where that absorption is strong, the index is uncertain too, even at long wavelengths. In a magnet one shift for all transitions is crude, and those within an ion's own shell, which colour many such crystals, are missing.", "The remaining notes are on the crystal's structure and ground state.", "Without a U, the gap in r²SCAN of a compound with moments on an open d shell can be several times too narrow."]}, "run_times": {"this_property": ["HSE06 single point with band energies (24 atoms, 12 k-points, bands at 3 k-points, spin-polarised): 60 s on 32 vCPUs (Intel Xeon).", "r²SCAN single point with independent-particle optics, 2 runs (24 atoms, 100 k-points, spin-polarised): 85 s (1 k-point for the optics, 129 empty bands) and 2.7 h (178 empty bands, k·p interpolation between the k-points) on 16 vCPUs (AMD EPYC).", "Together these used 44 vCPU-hours."]}}